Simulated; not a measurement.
{"formula": "Y2AuGe2", "space_group": "C2/m", "property": "Mössbauer parameters", "of": {"nucleus": "197Au"}, "method": {"name": "r²SCAN", "program": "dft", "known_error": "Those of linear gold(I) were 11 to 38% too small, and those of square-planar gold(III) up to 1.9 mm/s off, most of all where the measured one is near zero. These runs use the DFT code's usual PAW data, as the ground state did."}, "notes": ["The hyperfine field rests on the calculated magnetic order, leaves out its orbital and dipolar parts, which can be as large, and isn't given as a value. It has hardly been tested at this nucleus, and may be several times off.", "Spin–orbit coupling is left out, which can move the gradients at and beside Au. In our tests it moved some heavy elements' by next to nothing, and Bi's in Bi₂Se₃ by over half.", "The gradients are those of the magnetic state, whose order, uneven filling of the orbitals or slight distortion can give a site a gradient or an asymmetry that the structure's symmetry forbids.", "The line was fitted to shifts from −1.47 to +2.45 mm/s, so one outside that range may be further off."], "caution": "The crystal's structure or ground state is in some doubt; see the notes after the results.", "values": {"sites": {"Au": {"isomer_shift_mm_per_s": null, "quadrupole_splitting_mm_per_s": 1.3, "Vzz_1e21_V_per_m2": 12.2, "asymmetry": 0.2, "Vzz_axis": "along c", "contact_hyperfine_field_T": null}}}, "structure": {"cell": {"a": 10.764, "b": 4.324, "c": 10.369, "beta": 117.41}, "sites": [["Y", "4i", 0.0036, 0, 0.323], ["Y", "4i", 0.1865, 0, 0.1044], ["Au", "4i", 0.282, 0, 0.6575], ["Ge", "4i", 0.3646, 0, 0.4352], ["Ge", "4i", 0.4666, 0, 0.1081]], "relaxed_in": "r²SCAN", "starting_structure": "a guess, made by putting other elements into a known structure and scaling its cell"}, "ground_state": {"method": "r²SCAN", "program": "dft", "energy_above_hull_meV_per_atom": 51, "magnetic_order": "ferromagnetic"}, "notes_on_the_results": {"notes": ["The parameters are for atoms at rest. Velocities are for the γ ray of 77.3 keV. The splitting has the sign of eQVzz, for the ground level's tabulated quadrupole moment Q of +547 mb (Stone, IAEA, INDC(NDS)-0833, 2021).", "At Au the isomer shift comes out as +3.52 mm/s.", "At Au the calculation gives a contact hyperfine field of −1.5 T, counted as positive along the crystal's net spin moment.", "By Löwdin's projections in the DFT code, Au's d orbitals hold 9.55 electrons, and dxy + dx²−y² − (dxz + dyz)/2 − dz² is −0.04, with z along the axis of Vzz. These counts move charge from anions to cations, so they compare only between sites with like neighbours, and to about 0.03 electron. A positive imbalance makes Vzz more positive, but uneven p orbitals, which aren't counted, often outweigh it.", "The isomer shift is against a source in Pt, from the density at the nucleus by a straight line that is fitted to the measured shifts of 12 sites. It misses those by nearly a fifth of their range, so the shift isn't given as a value.", "The remaining notes are on the crystal's structure and ground state.", "DFT often gives a metal weak moments that the real one lacks, so this one's may not be real."]}, "run_times": {"this_property": ["r²SCAN single point with electric field gradients (10 atoms, 2,304 k-points, spin-polarised): 6.2 min on 16 vCPUs (Intel Xeon).", "r²SCAN single point with electric field gradients on a coarser k-mesh as a check (10 atoms, 960 k-points, spin-polarised): 2.4 min on 16 vCPUs (Intel Xeon).", "r²SCAN single point (10 atoms, 480 k-points, spin-polarised): 38 s on 16 vCPUs (AMD EPYC).", "Together these used 2.4 vCPU-hours."]}}